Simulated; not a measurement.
{"formula": "MgMoO4", "space_group": "Cmcm", "property": "effective masses", "method": {"name": "r²SCAN without spin–orbit coupling or phonons, as the bare bands' conductivity masses, averaged over each edge's carriers at 300 K", "program": "The DFT code and BoltzTraP2 26.3.1"}, "notes": ["A carrier's mass is the harmonic mean over directions.", "The distance to the next band is the least at one k-point, among the states within 0.1 eV of the edge.", "Coordinates of k are in the reciprocal axes of the conventional cell.", "The remaining notes are on the crystal's structure and ground state.", "In a wide-gap oxide of Ti, V, Nb, Ta, Mo or W, the gap in r²SCAN is typically 0 to 15% below the measured edge of absorption, by our tests."], "caution": "Some of these results are doubtful; see the notes after them.", "structure": {"cell": {"a": 5.738, "b": 8.616, "c": 6.351}, "sites": [["Mg", "4a", 0, 0, 0], ["Mo", "4c", 0, 0.3562, 0.25], ["O", "8f", 0, 0.2376, 0.0296], ["O", "8g", 0.2421, 0.9763, 0.25]], "relaxed_in": "r²SCAN", "starting_structure": "a calculated one from the Open Quantum Materials Database"}, "values": {"electron_mass_mₑ": 6.3, "electron_masses_by_direction_mₑ": {"along a": 4.9, "along b": 5.4, "along c": 11}, "electron_density_of_states_mass_mₑ": 12, "effective_density_of_conduction_states_at_300_K_per_cm3": 1e+21, "conduction_bottom_at": "Γ", "distance_to_the_next_conduction_band_eV": 0.0, "hole_mass_mₑ": 1.5, "hole_masses_by_direction_mₑ": {"along a": 0.75, "along c": 2.2, "along b": 3.7}, "hole_density_of_states_mass_mₑ": 1.7, "effective_density_of_valence_states_at_300_K_per_cm3": 5.7e+19, "valence_top_at": "zone-boundary point k = (0, 1, 0)", "distance_to_the_next_valence_band_eV": 0.32}, "ground_state": {"method": "r²SCAN", "program": "dft", "energy_above_hull_meV_per_atom": 8, "magnetic_order": "none"}, "notes_on_the_results": {"notes": ["The remaining notes are on the crystal's structure and ground state.", "The crystal lies 8 meV per atom above another structure of this formula, a measured one (COD 2300504) in space group C2/m."], "on_the_method": {"known_error": "We have no test on bands as narrow as its electrons', whose masses depend strongly on the functional, and whose real carriers often hop as small polarons, while in our tests the holes' masses of nine semiconductors were 13% off HSE06's."}}, "run_times": {"this_property": ["r²SCAN single point with band energies (12 atoms, 60 k-points, bands at 69 k-points): 14 s on 4 vCPUs (AMD EPYC).", "r²SCAN single point with band energies, 4 runs (12 atoms, 60 k-points): from 9 s (bands at 253 k-points) to 15 s (bands at 320 k-points) on 16 vCPUs (AMD EPYC), summing to 48 s.", "BoltzTraP2, band interpolation and Boltzmann transport (12 atoms, 6 bands, 577 irreducible k-points): 8 s on 4 vCPUs (Intel Xeon).", "Together these used 14 vCPU-minutes."]}}